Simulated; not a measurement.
{"formula": "K4CoIr3S8", "space_group": "R-3m", "property": "effective masses", "method": {"name": "r²SCAN without spin–orbit coupling or phonons, as the bare bands' conductivity masses, averaged over each edge's carriers at 300 K", "program": "The DFT code and BoltzTraP2 26.3.1", "known_error": "We have no test on the edges of a gap that may lie between d levels, whose masses depend strongly on the functional."}, "notes": ["A carrier's mass is the harmonic mean over directions.", "The distance to the next band is the least at one k-point, among the states within 0.1 eV of the edge.", "Spin–orbit coupling on its heavy atoms can change the masses markedly.", "The calculated cell is nearly 4 copies of a smaller one. That folds the bands, so the next band can be the same one, brought from another wavevector."], "caution": "Some of these results are doubtful; see the notes after them.", "structure": {"cell": {"a": 7.318, "c": 20.3}, "sites": [["K", "3a", 0, 0, 0], ["K", "9e", 0.5, 0, 0], ["Co", "3b", 0, 0, 0.5], ["Ir", "9d", 0.5, 0, 0.5], ["S", "6c", 0, 0, 0.2224], ["S", "18h", 0.1629, 0.8371, 0.5552]], "relaxed_in": "r²SCAN", "starting_structure": "a calculated one from the Alexandria database"}, "values": {"electron_mass_mₑ": 0.86, "electron_masses_by_direction_mₑ": {"in the ab plane": 0.72, "along c": 1.4}, "electron_density_of_states_mass_mₑ": 2.1, "effective_density_of_conduction_states_at_300_K_per_cm3": 7.4e+19, "distance_to_the_next_conduction_band_eV": 0.28, "hole_mass_mₑ": 1.5, "hole_masses_by_direction_mₑ": {"in the ab plane": 1.3, "along c": 2.1}, "hole_density_of_states_mass_mₑ": 5.5, "effective_density_of_valence_states_at_300_K_per_cm3": 3.2e+20, "distance_to_the_next_valence_band_eV": 0.15}, "ground_state": {"method": "r²SCAN", "program": "dft", "energy_above_hull_meV_per_atom": 23, "magnetic_order": "none"}, "notes_on_the_results": {"notes": ["The gap of these bands, 0.99 eV, is well under HSE06's with spin–orbit coupling, 1.88, but HSE06 can overstate the gaps of such compounds, so either may be the nearer.", "The remaining notes are on the crystal's structure and ground state.", "At its size, the gap in r²SCAN is typically 20 to 40% too narrow, by our tests, and can be under half the real one."]}, "run_times": {"this_property": ["r²SCAN single point with band energies, 2 runs (16 atoms, 50 k-points): 16 s (bands at 28 k-points) and 17 s (bands at 1 k-point) on 4 vCPUs (Intel Xeon).", "r²SCAN single point with band energies, 4 runs (16 atoms, 50 k-points): from 19 s (bands at 176 k-points) to 51 s (bands at 320 k-points) on 16 vCPUs (Intel Xeon), summing to 2.4 min.", "BoltzTraP2, band interpolation and Boltzmann transport (16 atoms, 6 bands, 425 irreducible k-points): 4 s on 4 vCPUs (AMD EPYC).", "Together these used 41 vCPU-minutes."]}}